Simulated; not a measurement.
{"formula": "TiPtSn", "space_group": "F-43m", "property": "piezoelectric response", "method": {"name": "r²SCAN, from the Berry phases and stresses of strained cells, the Born charges and the vibrations at Γ, at 0 K", "program": "dft", "known_error": "In our tests of r²SCAN on three crystals like wurtzite, d₃₃ was 2 to 20% from the measured one, and a soft crystal's coefficients, or those whose electrons' and atoms' parts largely cancel, can be much further off."}, "notes": ["The coefficients are the independent ones of one domain, in Voigt's notation, with x along a and y in the plane of a and b. e is for a held strain, and d for a free crystal.", "The values leave out spin–orbit coupling.", "The remaining notes are on the crystal's structure and ground state.", "In an intermetallic compound, boride, carbide or silicide of a transition metal, the gap in r²SCAN can be too wide as well as too narrow.", "With spin–orbit coupling a gap in r²SCAN is usually too narrow, so it needn't be nearer the real one than the gap without."], "values": {"largest_longitudinal_e_C_per_m2": 0.61, "largest_longitudinal_d_pC_per_N": 4.2, "largest_shear_d_pC_per_N": 7.2, "size_of_hydrostatic_d_pC_per_N": 0.0, "largest_longitudinal_g_mV_m_per_N": 19.4, "largest_thickness_coupling_k2_percent": 0.7, "largest_shear_thickness_coupling_k2_percent": 1.8, "largest_clamped_film_e31f_C_per_m2": 0.57, "largest_harvesting_figure_GPa": 1.5, "e_C_per_m2": {"e14": -0.52}, "d_pC_per_N": {"d14": -7.2}, "elastic_constants_GPa": {"C11": 220, "C12": 117, "C44": 72.4}}, "structure": {"cell": {"a": 6.188}, "sites": [["Ti", "4a", 0, 0, 0], ["Pt", "4c", 0.25, 0.25, 0.25], ["Sn", "4b", 0.5, 0.5, 0.5]], "relaxed_in": "r²SCAN", "starting_structure": "a measured one from the Crystallography Open Database"}, "ground_state": {"method": "r²SCAN", "program": "dft", "energy_above_hull_meV_per_atom": 0, "magnetic_order": "none"}, "notes_on_the_results": {"notes": ["The longitudinal e is largest in size along [111], at −0.61 C/m². Of that, −0.13 comes from the electrons with the atoms held, and −0.48 from the atoms' shifts, to which the vibration at 182 cm⁻¹ (62% Sn and 38% Pt, by kinetic energy) gives −0.91.", "A plate's most nearly longitudinal thickness vibration has a coupling k² of up to 0.7%, with the plate's normal along [111]. Along it, the static permittivity with the cell held is 24.0, and the stiffness against stretching is 248 GPa. A shear thickness vibration's k² is up to 1.8%, with the normal along [110].", "In a film that its substrate holds in the plane, the transverse coefficient e₃₁,f, which is the charge on its faces for a stretch in the plane, is up to 0.57 C/m² in size, with the film's normal along (x, y, z) = (0.52, 0.52, 0.69). The harvesting figure e₃₁,f²/ε is up to 1.5 GPa, with the normal along (x, y, z) = (0.52, 0.52, 0.69), where the film's relative permittivity is 24.2.", "In size, the largest longitudinal d is 4.2 pC/N, along [111]. The largest voltage coefficient g of a plate with electrodes on its faces, which is d over the free crystal's permittivity, both along its normal, is 19.4 mV m/N, along [111]. The largest shear coefficient of any cut is 7.2 pC/N in size, with the field along [001], and the shear in the plane normal to the field. The crystal isn't polar, so an equal pressure on all sides gives no polarisation."]}, "run_times": {"this_property": ["r²SCAN DFPT Γ-point phonons, permittivity and Born charges with their ground state (3 atoms, 6×6×6 k-mesh, 6×6×6 k-mesh for the field's response in a reduced basis): 43 s on 4 vCPUs (AMD EPYC).", "r²SCAN single point with Berry-phase polarisation, 3 runs (3 atoms, 8×8×8 k-mesh): 6 to 10 s each on 4 vCPUs (AMD EPYC), summing to 26 s.", "Together these used 4.6 vCPU-minutes."]}}